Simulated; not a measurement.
{"material": "amorphous ScYO₃ on GaN", "family": "amorphous insulators on GaN and silicon carbide", "design": {"channel": "GaN", "host": "Y", "guest": "Sc", "share": 0.5, "nitrogen": 0}, "what": "one periodic stack of partly crystallised ScYO₃ and GaN(0001), with two interfaces", "formula": "Ga120Sc21Y21H18N120O72", "method": "Quenched from the melt with the learned potential PET-MAD, and partly relaxed in r²SCAN with the channel's inner planes held. The barriers use this stack's line-up, HSE06 edges for the channel, and dielectric-dependent PBE0 edges for the vibrating glass. The channel is two mirrored halves, whose backs are capped with hydrogen and face each other across a gap.", "check_against_measurements": {"summary": "Barriers for holes were compared with 18 photoemission values from three groups, mostly of simple oxides on GaN. A change of insulator within one group's values was 0.63 eV off, against 1.03 eV for predicting no change, but among the metal oxides alone it was hardly better than predicting no change. Barriers for electrons failed the same check (1.6 eV off, no better than no change), and oxynitrides, the interface's own dipole and the other properties are unchecked.", "properties": {"barrier for holes": {"bar": "missed, with an error in a change of 0.63 eV, where 0.5 was allowed and predicting no change gives 1.03", "least_change_taken_as_resolved": "0.65 eV"}}, "failed": {"barrier for electrons": "an error in a change of 1.63 eV, against a bar of 0.50 and 1.60 for predicting no change"}}, "known_limit": "Against 12 measured cases on GaN and SiC, ten of this method's conduction edges were within about 0.8 eV, as often high as low. MgO's was about 3 eV too low, and that of an oxide of Al and Ti 1.5 eV too high. So a change in the barrier for electrons between insulators was no better than predicting none.", "caveats": ["By our own rule, a cell is partly crystallised if its cations' strongest Bragg peak is over half a perfect crystal's. Glassy ones have 0.15 to 0.4 of it, and some lie between.", "The hybrid's gaps of these glasses can miss those of real films by about 2 eV either way. Silica's is 9.9 eV against a measured 8.9 (Afanas'ev and Stesmans, 2000), and MgO's barriers on GaN are 2.3 eV for holes and 0.1 for electrons, against a measured 1.2 and 2.8 (Supardan and colleagues, 2019)."], "quench_ps": 13.8, "partly_crystallised": true, "strongest_bragg_peak_of_the_cations": 0.571, "barriers_ev": {"electrons": 1.619, "holes": 1.105}, "r2scan_gap_at_one_k_point_ev": 2.416, "largest_force_left_ev_angstrom": 0.061, "structure_from_learned_potential": {"lattice_angstrom": [[9.567, 5.524, 0.0], [-9.567, 5.524, 0.0], [0.0, 0.0, 45.019]], "sites_fractional": [["Ga", 0.001, 0.5049, 0.623], ["Ga", 0.1678, 0.838, 0.6228], ["Ga", 0.0011, 0.005, 0.6235], ["Ga", 0.1668, 0.3377, 0.624], ["Ga", 0.3342, 0.6716, 0.6236], ["Ga", 0.3377, 0.1718, 0.6217], ["Ga", 0.4999, 0.5035, 0.625], ["Ga", 0.668, 0.8381, 0.6244], ["Ga", 0.5001, 0.0024, 0.6219], ["Ga", 0.6715, 0.3446, 0.6205], ["Ga", 0.8346, 0.6711, 0.6234], ["Ga", 0.8334, 0.1698, 0.6231], ["N", 0.1681, 0.6704, 0.609], ["N", 0.3337, 0.0025, 0.6083], ["N", 0.1679, 0.1712, 0.6094], ["N", 0.3334, 0.5041, 0.6097], ["N", 0.5016, 0.8355, 0.609], ["N", 0.5019, 0.3408, 0.6081], ["N", 0.6673, 0.6708, 0.61], ["N", 0.8338, 0.0027, 0.6092], ["N", 0.6677, 0.1721, 0.6089], ["N", 0.8393, 0.5093, 0.6079], ["N", 0.0004, 0.838, 0.6091], ["N", 0.0005, 0.3375, 0.6092], ["Ga", 0.167, 0.667, 0.5656], ["Ga", 0.3332, 0.0, 0.5652], ["Ga", 0.1665, 0.1672, 0.5658], ["Ga", 0.3336, 0.5004, 0.5662], ["Ga", 0.5003, 0.833, 0.5656], ["Ga", 0.5001, 0.3348, 0.5652], ["Ga", 0.6665, 0.667, 0.5663], ["Ga", 0.8333, 0.9999, 0.5658], ["Ga", 0.6671, 0.1672, 0.5654], ["Ga", 0.8348, 0.5018, 0.565], ["Ga", 0.9999, 0.8338, 0.5657], ["Ga", 0.0003, 0.3339, 0.5658], ["N", 0.0, 0.5, 0.5513], ["N", 0.1667, 0.8333, 0.5513], ["N", 0.0, 0.0, 0.5513], ["N", 0.1667, 0.3333, 0.5513], ["N", 0.3333, 0.6667, 0.5513], ["N", 0.3333, 0.1667, 0.5513], ["N", 0.5, 0.5, 0.5513], ["N", 0.6667, 0.8333, 0.5513], ["N", 0.5, 0.0, 0.5513], ["N", 0.6667, 0.3333, 0.5513], ["N", 0.8333, 0.6667, 0.5513], ["N", 0.8333, 0.1667, 0.5513], ["Ga", 0.0, 0.5, 0.5079], ["Ga", 0.1667, 0.8333, 0.5079], ["Ga", 0.0, 0.0, 0.5079], ["Ga", 0.1667, 0.3333, 0.5079], ["Ga", 0.3333, 0.6667, 0.5079], ["Ga", 0.3333, 0.1667, 0.5079], ["Ga", 0.5, 0.5, 0.5079], ["Ga", 0.6667, 0.8333, 0.5079], ["Ga", 0.5, 0.0, 0.5079], ["Ga", 0.6667, 0.3333, 0.5079], ["Ga", 0.8333, 0.6667, 0.5079], ["Ga", 0.8333, 0.1667, 0.5079], ["N", 0.1667, 0.6667, 0.4936], ["N", 0.3333, 1.0, 0.4936], ["N", 0.1667, 0.1667, 0.4936], ["N", 0.3333, 0.5, 0.4936], ["N", 0.5, 0.8333, 0.4936], ["N", 0.5, 0.3333, 0.4936], ["N", 0.6667, 0.6667, 0.4936], ["N", 0.8333, 1.0, 0.4936], ["N", 0.6667, 0.1667, 0.4936], ["N", 0.8333, 0.5, 0.4936], ["N", 0.0, 0.8333, 0.4936], ["N", 1.0, 0.3333, 0.4936], ["Ga", 0.1667, 0.6667, 0.4502], ["Ga", 0.3333, 1.0, 0.4502], ["Ga", 0.1667, 0.1667, 0.4502], ["Ga", 0.3333, 0.5, 0.4502], ["Ga", 0.5, 0.8333, 0.4502], ["Ga", 0.5, 0.3333, 0.4502], ["Ga", 0.6667, 0.6667, 0.4502], ["Ga", 0.8333, 1.0, 0.4502], ["Ga", 0.6667, 0.1667, 0.4502], ["Ga", 0.8333, 0.5, 0.4502], ["Ga", 0.0, 0.8333, 0.4502], ["Ga", 1.0, 0.3333, 0.4502], ["N", 0.0, 0.5, 0.4359], ["N", 0.1667, 0.8333, 0.4359], ["N", 0.0, 0.0, 0.4359], ["N", 0.1667, 0.3333, 0.4359], ["N", 0.3333, 0.6667, 0.4359], ["N", 0.3333, 0.1667, 0.4359], ["N", 0.5, 0.5, 0.4359], ["N", 0.6667, 0.8333, 0.4359], ["N", 0.5, 0.0, 0.4359], ["N", 0.6667, 0.3333, 0.4359], ["N", 0.8333, 0.6667, 0.4359], ["N", 0.8333, 0.1667, 0.4359], ["Ga", 0.0, 0.5, 0.3925], ["Ga", 0.1667, 0.8333, 0.3925], ["Ga", 0.0, 0.0, 0.3925], ["Ga", 0.1667, 0.3333, 0.3925], ["Ga", 0.3333, 0.6667, 0.3925], ["Ga", 0.3333, 0.1667, 0.3925], ["Ga", 0.5, 0.5, 0.3925], ["Ga", 0.6667, 0.8333, 0.3925], ["Ga", 0.5, 0.0, 0.3925], ["Ga", 0.6667, 0.3333, 0.3925], ["Ga", 0.8333, 0.6667, 0.3925], ["Ga", 0.8333, 0.1667, 0.3925], ["N", 0.1667, 0.6667, 0.3783], ["N", 0.3333, 1.0, 0.3783], ["N", 0.1667, 0.1667, 0.3783], ["N", 0.3333, 0.5, 0.3783], ["N", 0.5, 0.8333, 0.3783], ["N", 0.5, 0.3333, 0.3783], ["N", 0.6667, 0.6667, 0.3783], ["N", 0.8333, 1.0, 0.3783], ["N", 0.6667, 0.1667, 0.3783], ["N", 0.8333, 0.5, 0.3783], ["N", 0.0, 0.8333, 0.3783], ["N", 1.0, 0.3333, 0.3783], ["H", 0.3333, 1.0, 0.3556], ["H", 0.1667, 0.1667, 0.3556], ["H", 0.3333, 0.5, 0.3556], ["H", 0.5, 0.8333, 0.3556], ["H", 0.6667, 0.6667, 0.3556], ["H", 0.6667, 0.1667, 0.3556], ["H", 0.8333, 0.5, 0.3556], ["H", 0.0, 0.8333, 0.3556], ["H", 1.0, 0.3333, 0.3556], ["Ga", 0.004, 0.4992, 0.0045], ["Ga", 0.1675, 0.8289, 0.001], ["Ga", 1.0, 0.9925, 0.999], ["Ga", 0.1688, 0.3336, 0.9988], ["Ga", 0.3376, 0.6648, 0.9999], ["Ga", 0.332, 0.1639, 0.0004], ["Ga", 0.5011, 0.4991, 0.9984], ["Ga", 0.6684, 0.8269, 0.9992], ["Ga", 0.501, 0.9963, 0.0002], ["Ga", 0.6667, 0.3305, 0.0008], ["Ga", 0.8317, 0.6613, 0.9991], ["Ga", 0.8342, 0.1629, 0.9997], ["N", 0.1729, 0.6673, 0.0155], ["N", 0.3342, 0.9977, 0.0139], ["N", 0.1653, 0.1637, 0.0135], ["N", 0.3354, 0.4976, 0.0141], ["N", 0.5035, 0.8312, 0.014], ["N", 0.4991, 0.3317, 0.0136], ["N", 0.6665, 0.6621, 0.0141], ["N", 0.8344, 0.996, 0.0133], ["N", 0.6671, 0.1634, 0.0143], ["N", 0.8333, 0.4974, 0.0149], ["N", 1.0, 0.827, 0.0143], ["N", 0.0005, 0.3277, 0.0146], ["Ga", 0.1686, 0.6677, 0.0584], ["Ga", 0.3337, 0.9999, 0.0576], ["Ga", 0.1662, 0.1664, 0.0571], ["Ga", 0.3338, 0.4996, 0.0573], ["Ga", 0.5007, 0.8329, 0.0574], ["Ga", 0.4999, 0.3338, 0.0574], ["Ga", 0.6665, 0.6661, 0.0574], ["Ga", 0.8335, 0.9994, 0.0571], ["Ga", 0.667, 0.1662, 0.0576], ["Ga", 0.8328, 0.5003, 0.058], ["Ga", 0.9997, 0.8325, 0.0575], ["Ga", 0.0003, 0.3315, 0.0579], ["N", 0.0, 0.5, 0.0719], ["N", 0.1667, 0.8333, 0.0719], ["N", 0.0, 0.0, 0.0719], ["N", 0.1667, 0.3333, 0.0719], ["N", 0.3333, 0.6667, 0.0719], ["N", 0.3333, 0.1667, 0.0719], ["N", 0.5, 0.5, 0.0719], ["N", 0.6667, 0.8333, 0.0719], ["N", 0.5, 0.0, 0.0719], ["N", 0.6667, 0.3333, 0.0719], ["N", 0.8333, 0.6667, 0.0719], ["N", 0.8333, 0.1667, 0.0719], ["Ga", 0.0, 0.5, 0.1154], ["Ga", 0.1667, 0.8333, 0.1154], ["Ga", 0.0, 0.0, 0.1154], ["Ga", 0.1667, 0.3333, 0.1154], ["Ga", 0.3333, 0.6667, 0.1154], ["Ga", 0.3333, 0.1667, 0.1154], ["Ga", 0.5, 0.5, 0.1154], ["Ga", 0.6667, 0.8333, 0.1154], ["Ga", 0.5, 0.0, 0.1154], ["Ga", 0.6667, 0.3333, 0.1154], ["Ga", 0.8333, 0.6667, 0.1154], ["Ga", 0.8333, 0.1667, 0.1154], ["N", 0.1667, 0.6667, 0.1296], ["N", 0.3333, 1.0, 0.1296], ["N", 0.1667, 0.1667, 0.1296], ["N", 0.3333, 0.5, 0.1296], ["N", 0.5, 0.8333, 0.1296], ["N", 0.5, 0.3333, 0.1296], ["N", 0.6667, 0.6667, 0.1296], ["N", 0.8333, 1.0, 0.1296], ["N", 0.6667, 0.1667, 0.1296], ["N", 0.8333, 0.5, 0.1296], ["N", 0.0, 0.8333, 0.1296], ["N", 1.0, 0.3333, 0.1296], ["Ga", 0.1667, 0.6667, 0.1731], ["Ga", 0.3333, 1.0, 0.1731], ["Ga", 0.1667, 0.1667, 0.1731], ["Ga", 0.3333, 0.5, 0.1731], ["Ga", 0.5, 0.8333, 0.1731], ["Ga", 0.5, 0.3333, 0.1731], ["Ga", 0.6667, 0.6667, 0.1731], ["Ga", 0.8333, 1.0, 0.1731], ["Ga", 0.6667, 0.1667, 0.1731], ["Ga", 0.8333, 0.5, 0.1731], ["Ga", 0.0, 0.8333, 0.1731], ["Ga", 1.0, 0.3333, 0.1731], ["N", 0.0, 0.5, 0.1873], ["N", 0.1667, 0.8333, 0.1873], ["N", 0.0, 0.0, 0.1873], ["N", 0.1667, 0.3333, 0.1873], ["N", 0.3333, 0.6667, 0.1873], ["N", 0.3333, 0.1667, 0.1873], ["N", 0.5, 0.5, 0.1873], ["N", 0.6667, 0.8333, 0.1873], ["N", 0.5, 0.0, 0.1873], ["N", 0.6667, 0.3333, 0.1873], ["N", 0.8333, 0.6667, 0.1873], ["N", 0.8333, 0.1667, 0.1873], ["Ga", 0.0, 0.5, 0.2308], ["Ga", 0.1667, 0.8333, 0.2308], ["Ga", 0.0, 0.0, 0.2308], ["Ga", 0.1667, 0.3333, 0.2308], ["Ga", 0.3333, 0.6667, 0.2308], ["Ga", 0.3333, 0.1667, 0.2308], ["Ga", 0.5, 0.5, 0.2308], ["Ga", 0.6667, 0.8333, 0.2308], ["Ga", 0.5, 0.0, 0.2308], ["Ga", 0.6667, 0.3333, 0.2308], ["Ga", 0.8333, 0.6667, 0.2308], ["Ga", 0.8333, 0.1667, 0.2308], ["N", 0.1667, 0.6667, 0.245], ["N", 0.3333, 1.0, 0.245], ["N", 0.1667, 0.1667, 0.245], ["N", 0.3333, 0.5, 0.245], ["N", 0.5, 0.8333, 0.245], ["N", 0.5, 0.3333, 0.245], ["N", 0.6667, 0.6667, 0.245], ["N", 0.8333, 1.0, 0.245], ["N", 0.6667, 0.1667, 0.245], ["N", 0.8333, 0.5, 0.245], ["N", 0.0, 0.8333, 0.245], ["N", 1.0, 0.3333, 0.245], ["H", 0.3333, 1.0, 0.2676], ["H", 0.1667, 0.1667, 0.2676], ["H", 0.3333, 0.5, 0.2676], ["H", 0.5, 0.8333, 0.2676], ["H", 0.6667, 0.6667, 0.2676], ["H", 0.6667, 0.1667, 0.2676], ["H", 0.8333, 0.5, 0.2676], ["H", 0.0, 0.8333, 0.2676], ["H", 1.0, 0.3333, 0.2676], ["O", 0.6617, 0.9691, 0.8961], ["O", 0.4843, 0.6513, 0.8365], ["Y", 0.1083, 0.3424, 0.8714], ["Sc", 0.8289, 0.5013, 0.6911], ["O", 0.8718, 0.876, 0.8298], ["O", 0.9988, 0.7057, 0.8502], ["Y", 0.1533, 0.6394, 0.7589], ["Y", 0.099, 0.2737, 0.7563], ["Sc", 0.6619, 0.9808, 0.9397], ["Sc", 0.265, 0.196, 0.8164], ["Sc", 0.1647, 0.641, 0.9388], ["O", 0.132, 0.4517, 0.7821], ["Y", 0.9386, 0.3823, 0.8088], ["O", 0.9943, 0.18, 0.7131], ["O", 0.3095, 0.8152, 0.8832], ["O", 0.3324, 0.6534, 0.9588], ["O", 0.6704, 0.3329, 0.9599], ["O", 0.504, 0.6444, 0.9015], ["O", 0.1744, 0.819, 0.9585], ["O", 0.84, 0.3387, 0.8923], ["O", 0.0107, 0.6371, 0.9109], ["Sc", 0.1229, 0.6505, 0.8743], ["O", 0.5283, 0.5727, 0.7794], ["O", 0.1663, 0.9724, 0.9066], ["Sc", 0.4985, 0.8586, 0.6901], ["Sc", 0.8316, 0.0163, 0.6922], ["Sc", 0.6718, 0.6988, 0.8104], ["O", 0.646, 0.4893, 0.9001], ["O", 0.4298, 0.2363, 0.8427], ["O", 0.8519, 0.8568, 0.7154], ["O", 0.0251, 0.0602, 0.7781], ["O", 0.357, 0.1797, 0.6621], ["O", 0.1859, 0.34, 0.9581], ["Sc", 0.9856, 0.8962, 0.7522], ["Y", 0.5353, 0.8324, 0.7592], ["Sc", 0.9832, 0.3335, 0.6891], ["O", 0.4938, 0.5225, 0.6654], ["O", 0.1494, 0.8255, 0.6637], ["O", 0.268, 0.3678, 0.8402], ["Y", 0.3269, 0.514, 0.6945], ["Y", 0.1451, 0.1567, 0.9318], ["Sc", 0.0032, 0.84, 0.6879], ["O", 0.6904, 0.5162, 0.7218], ["O", 0.4966, 0.984, 0.9585], ["O", 0.2853, 0.3333, 0.7835], ["O", 0.8506, 0.7908, 0.9049], ["O", 0.0759, 0.495, 0.8464], ["O", 0.5371, 0.0387, 0.7685], ["Y", 0.4789, 0.4711, 0.8646], ["Y", 0.3428, 0.0307, 0.8677], ["O", 0.3294, 0.6874, 0.6656], ["O", 0.1628, 0.3406, 0.6655], ["Y", 0.9836, 0.9429, 0.8725], ["O", 0.8643, 0.1999, 0.7747], ["O", 0.5002, 0.0015, 0.6628], ["O", 0.6734, 0.3409, 0.7711], ["O", 0.003, 0.0044, 0.6653], ["Y", 0.4608, 0.3584, 0.7552], ["Y", 0.5107, 0.3255, 0.9304], ["O", 0.3301, 0.3429, 0.9058], ["Sc", 0.0107, 0.8071, 0.8129], ["O", 0.0209, 0.1373, 0.8927], ["O", 0.8191, 0.158, 0.9577], ["O", 0.5034, 0.7012, 0.7165], ["Y", 0.5566, 0.1862, 0.8092], ["Y", 0.7362, 0.1542, 0.8662], ["Sc", 0.3378, 0.527, 0.8015], ["O", 0.8061, 0.3248, 0.712], ["O", 0.6742, 0.5549, 0.838], ["O", 0.1302, 0.8504, 0.7742], ["O", 0.8453, 0.1697, 0.6638], ["Y", 0.4921, 0.8006, 0.8704], ["Y", 0.3257, 0.9975, 0.7493], ["Y", 0.6643, 0.6695, 0.6949], ["O", 0.3317, 0.1529, 0.9585], ["O", 0.1886, 0.524, 0.9048], ["O", 0.9953, 0.6708, 0.7156], ["Sc", 0.3415, 0.5064, 0.9315], ["O", 0.3734, 0.1598, 0.7841], ["O", 0.8364, 0.6749, 0.6654], ["O", 0.1583, 0.9988, 0.8372], ["O", 0.7463, 0.3241, 0.8357], ["O", 0.9128, 0.1831, 0.8372], ["O", 0.3469, 0.7043, 0.7819], ["O", 0.9596, 0.5628, 0.7839], ["O", 0.5257, 0.0233, 0.845], ["Sc", 0.8659, 0.0358, 0.8048], ["O", 0.1382, 0.5073, 0.7159], ["O", 0.6607, 0.0059, 0.7177], ["O", 0.9976, 0.5073, 0.665], ["O", 0.0122, 0.974, 0.9588], ["O", 0.2933, 0.3436, 0.724], ["Sc", 0.9932, 0.8007, 0.9345], ["O", 0.0218, 0.5039, 0.9641], ["Y", 0.542, 0.1935, 0.684], ["Sc", 0.8013, 0.5456, 0.7611], ["Sc", 0.3387, 0.9963, 0.9374], ["O", 0.4373, 0.188, 0.7232], ["O", 0.1376, 0.9832, 0.72], ["Sc", 0.6765, 0.6721, 0.9288], ["Y", 0.8023, 0.5092, 0.867], ["O", 0.6677, 0.8515, 0.6662], ["O", 0.8243, 0.6641, 0.9583], ["O", 0.6836, 0.8827, 0.7937], ["O", 0.6855, 0.3765, 0.6607], ["O", 0.507, 0.505, 0.9564], ["O", 0.6688, 0.8224, 0.9576], ["Sc", 0.7157, 0.1851, 0.7472], ["Sc", 0.1639, 0.6848, 0.6898], ["O", 0.4678, 0.13, 0.907], ["Y", 0.201, 0.1712, 0.692], ["Y", 0.8524, 0.3575, 0.9385], ["O", 0.3232, 0.8188, 0.7207], ["O", 0.8435, 0.7312, 0.7795]]}, "structure_after_r2scan": {"lattice_angstrom": [[9.567, 5.524, 0.0], [-9.567, 5.524, 0.0], [0.0, 0.0, 45.019]], "sites_fractional": [["Ga", 0.9998, 0.5037, 0.6232], ["Ga", 0.1666, 0.8368, 0.6229], ["Ga", 0.9996, 0.0036, 0.6236], ["Ga", 0.1655, 0.3365, 0.6241], ["Ga", 0.3329, 0.6705, 0.6236], ["Ga", 0.3363, 0.1705, 0.6219], ["Ga", 0.4988, 0.5025, 0.625], ["Ga", 0.6669, 0.8372, 0.6245], ["Ga", 0.4989, 0.0012, 0.6219], ["Ga", 0.6704, 0.3433, 0.6208], ["Ga", 0.8335, 0.6699, 0.6236], ["Ga", 0.8324, 0.1688, 0.6233], ["N", 0.1669, 0.6695, 0.6091], ["N", 0.3325, 0.0014, 0.6083], ["N", 0.1667, 0.1702, 0.6095], ["N", 0.3323, 0.5032, 0.6098], ["N", 0.5006, 0.8346, 0.6091], ["N", 0.501, 0.3397, 0.6083], ["N", 0.6665, 0.67, 0.6101], ["N", 0.8328, 0.0019, 0.6093], ["N", 0.6667, 0.171, 0.609], ["N", 0.838, 0.5081, 0.6081], ["N", 0.9993, 0.837, 0.6092], ["N", 0.9995, 0.3367, 0.6093], ["Ga", 0.1668, 0.6669, 0.5658], ["Ga", 0.333, 0.9999, 0.5653], ["Ga", 0.1663, 0.1672, 0.5659], ["Ga", 0.3333, 0.5003, 0.5662], ["Ga", 0.5002, 0.833, 0.5657], ["Ga", 0.5, 0.3347, 0.5654], ["Ga", 0.6665, 0.667, 0.5663], ["Ga", 0.8331, 0.9999, 0.5659], ["Ga", 0.667, 0.1672, 0.5656], ["Ga", 0.8347, 0.5017, 0.5651], ["Ga", 0.9997, 0.8337, 0.5659], ["Ga", 0.0002, 0.3339, 0.5659], ["N", 0.0, 0.5, 0.5513], ["N", 0.1667, 0.8333, 0.5513], ["N", 0.0, 0.0, 0.5513], ["N", 0.1667, 0.3333, 0.5513], ["N", 0.3333, 0.6667, 0.5513], ["N", 0.3333, 0.1667, 0.5513], ["N", 0.5, 0.5, 0.5513], ["N", 0.6667, 0.8333, 0.5513], ["N", 0.5, 0.0, 0.5513], ["N", 0.6667, 0.3333, 0.5513], ["N", 0.8333, 0.6667, 0.5513], ["N", 0.8333, 0.1667, 0.5513], ["Ga", 0.0, 0.5, 0.5079], ["Ga", 0.1667, 0.8333, 0.5079], ["Ga", 0.0, 0.0, 0.5079], ["Ga", 0.1667, 0.3333, 0.5079], ["Ga", 0.3333, 0.6667, 0.5079], ["Ga", 0.3333, 0.1667, 0.5079], ["Ga", 0.5, 0.5, 0.5079], ["Ga", 0.6667, 0.8333, 0.5079], ["Ga", 0.5, 0.0, 0.5079], ["Ga", 0.6667, 0.3333, 0.5079], ["Ga", 0.8333, 0.6667, 0.5079], ["Ga", 0.8333, 0.1667, 0.5079], ["N", 0.1667, 0.6667, 0.4936], ["N", 0.3333, 1.0, 0.4936], ["N", 0.1667, 0.1667, 0.4936], ["N", 0.3333, 0.5, 0.4936], ["N", 0.5, 0.8333, 0.4936], ["N", 0.5, 0.3333, 0.4936], ["N", 0.6667, 0.6667, 0.4936], ["N", 0.8333, 1.0, 0.4936], ["N", 0.6667, 0.1667, 0.4936], ["N", 0.8333, 0.5, 0.4936], ["N", 0.0, 0.8333, 0.4936], ["N", 1.0, 0.3333, 0.4936], ["Ga", 0.1667, 0.6667, 0.4502], ["Ga", 0.3333, 1.0, 0.4502], ["Ga", 0.1667, 0.1667, 0.4502], ["Ga", 0.3333, 0.5, 0.4502], ["Ga", 0.5, 0.8333, 0.4502], ["Ga", 0.5, 0.3333, 0.4502], ["Ga", 0.6667, 0.6667, 0.4502], ["Ga", 0.8333, 1.0, 0.4502], ["Ga", 0.6667, 0.1667, 0.4502], ["Ga", 0.8333, 0.5, 0.4502], ["Ga", 0.0, 0.8333, 0.4502], ["Ga", 1.0, 0.3333, 0.4502], ["N", 0.0, 0.5, 0.4359], ["N", 0.1667, 0.8333, 0.4359], ["N", 0.0, 0.0, 0.4359], ["N", 0.1667, 0.3333, 0.4359], ["N", 0.3333, 0.6667, 0.4359], ["N", 0.3333, 0.1667, 0.4359], ["N", 0.5, 0.5, 0.4359], ["N", 0.6667, 0.8333, 0.4359], ["N", 0.5, 0.0, 0.4359], ["N", 0.6667, 0.3333, 0.4359], ["N", 0.8333, 0.6667, 0.4359], ["N", 0.8333, 0.1667, 0.4359], ["Ga", 0.0, 0.5, 0.3925], ["Ga", 0.1667, 0.8333, 0.3925], ["Ga", 0.0, 0.0, 0.3925], ["Ga", 0.1667, 0.3333, 0.3925], ["Ga", 0.3333, 0.6667, 0.3925], ["Ga", 0.3333, 0.1667, 0.3925], ["Ga", 0.5, 0.5, 0.3925], ["Ga", 0.6667, 0.8333, 0.3925], ["Ga", 0.5, 0.0, 0.3925], ["Ga", 0.6667, 0.3333, 0.3925], ["Ga", 0.8333, 0.6667, 0.3925], ["Ga", 0.8333, 0.1667, 0.3925], ["N", 0.1667, 0.6667, 0.3783], ["N", 0.3333, 1.0, 0.3783], ["N", 0.1667, 0.1667, 0.3783], ["N", 0.3333, 0.5, 0.3783], ["N", 0.5, 0.8333, 0.3783], ["N", 0.5, 0.3333, 0.3783], ["N", 0.6667, 0.6667, 0.3783], ["N", 0.8333, 1.0, 0.3783], ["N", 0.6667, 0.1667, 0.3783], ["N", 0.8333, 0.5, 0.3783], ["N", 0.0, 0.8333, 0.3783], ["N", 1.0, 0.3333, 0.3783], ["H", 0.3333, 1.0, 0.3556], ["H", 0.1667, 0.1667, 0.3556], ["H", 0.3333, 0.5, 0.3556], ["H", 0.5, 0.8333, 0.3556], ["H", 0.6667, 0.6667, 0.3556], ["H", 0.6667, 0.1667, 0.3556], ["H", 0.8333, 0.5, 0.3556], ["H", 0.0, 0.8333, 0.3556], ["H", 1.0, 0.3333, 0.3556], ["Ga", 0.003, 0.4986, 0.0044], ["Ga", 0.166, 0.8284, 0.0008], ["Ga", 0.999, 0.9924, 0.9991], ["Ga", 0.168, 0.3333, 0.9989], ["Ga", 0.3363, 0.6644, 0.9998], ["Ga", 0.3309, 0.1635, 0.0003], ["Ga", 0.4999, 0.4989, 0.9983], ["Ga", 0.6673, 0.8271, 0.999], ["Ga", 0.4997, 0.9959, 0.0001], ["Ga", 0.6648, 0.3299, 0.0009], ["Ga", 0.8305, 0.6611, 0.999], ["Ga", 0.8329, 0.163, 0.9996], ["N", 0.1717, 0.667, 0.0154], ["N", 0.333, 0.9973, 0.0138], ["N", 0.1645, 0.1633, 0.0136], ["N", 0.3349, 0.4979, 0.0141], ["N", 0.5024, 0.8309, 0.0139], ["N", 0.4977, 0.3315, 0.0136], ["N", 0.6655, 0.6623, 0.014], ["N", 0.8333, 0.9961, 0.0133], ["N", 0.6658, 0.163, 0.0143], ["N", 0.8323, 0.497, 0.0148], ["N", 0.9989, 0.8266, 0.0143], ["N", 0.9996, 0.3273, 0.0146], ["Ga", 0.1684, 0.6677, 0.0583], ["Ga", 0.3335, 0.9998, 0.0575], ["Ga", 0.1661, 0.1663, 0.0571], ["Ga", 0.3338, 0.4997, 0.0572], ["Ga", 0.5005, 0.8329, 0.0573], ["Ga", 0.4995, 0.3337, 0.0573], ["Ga", 0.6663, 0.666, 0.0572], ["Ga", 0.8333, 0.9994, 0.057], ["Ga", 0.6667, 0.1662, 0.0576], ["Ga", 0.8326, 0.5003, 0.0579], ["Ga", 0.9996, 0.8323, 0.0574], ["Ga", 0.0001, 0.3314, 0.0578], ["N", 0.0, 0.5, 0.0719], ["N", 0.1667, 0.8333, 0.0719], ["N", 0.0, 0.0, 0.0719], ["N", 0.1667, 0.3333, 0.0719], ["N", 0.3333, 0.6667, 0.0719], ["N", 0.3333, 0.1667, 0.0719], ["N", 0.5, 0.5, 0.0719], ["N", 0.6667, 0.8333, 0.0719], ["N", 0.5, 0.0, 0.0719], ["N", 0.6667, 0.3333, 0.0719], ["N", 0.8333, 0.6667, 0.0719], ["N", 0.8333, 0.1667, 0.0719], ["Ga", 0.0, 0.5, 0.1154], ["Ga", 0.1667, 0.8333, 0.1154], ["Ga", 0.0, 0.0, 0.1154], ["Ga", 0.1667, 0.3333, 0.1154], ["Ga", 0.3333, 0.6667, 0.1154], ["Ga", 0.3333, 0.1667, 0.1154], ["Ga", 0.5, 0.5, 0.1154], ["Ga", 0.6667, 0.8333, 0.1154], ["Ga", 0.5, 0.0, 0.1154], ["Ga", 0.6667, 0.3333, 0.1154], ["Ga", 0.8333, 0.6667, 0.1154], ["Ga", 0.8333, 0.1667, 0.1154], ["N", 0.1667, 0.6667, 0.1296], ["N", 0.3333, 1.0, 0.1296], ["N", 0.1667, 0.1667, 0.1296], ["N", 0.3333, 0.5, 0.1296], ["N", 0.5, 0.8333, 0.1296], ["N", 0.5, 0.3333, 0.1296], ["N", 0.6667, 0.6667, 0.1296], ["N", 0.8333, 1.0, 0.1296], ["N", 0.6667, 0.1667, 0.1296], ["N", 0.8333, 0.5, 0.1296], ["N", 0.0, 0.8333, 0.1296], ["N", 1.0, 0.3333, 0.1296], ["Ga", 0.1667, 0.6667, 0.1731], ["Ga", 0.3333, 1.0, 0.1731], ["Ga", 0.1667, 0.1667, 0.1731], ["Ga", 0.3333, 0.5, 0.1731], ["Ga", 0.5, 0.8333, 0.1731], ["Ga", 0.5, 0.3333, 0.1731], ["Ga", 0.6667, 0.6667, 0.1731], ["Ga", 0.8333, 1.0, 0.1731], ["Ga", 0.6667, 0.1667, 0.1731], ["Ga", 0.8333, 0.5, 0.1731], ["Ga", 0.0, 0.8333, 0.1731], ["Ga", 1.0, 0.3333, 0.1731], ["N", 0.0, 0.5, 0.1873], ["N", 0.1667, 0.8333, 0.1873], ["N", 0.0, 0.0, 0.1873], ["N", 0.1667, 0.3333, 0.1873], ["N", 0.3333, 0.6667, 0.1873], ["N", 0.3333, 0.1667, 0.1873], ["N", 0.5, 0.5, 0.1873], ["N", 0.6667, 0.8333, 0.1873], ["N", 0.5, 0.0, 0.1873], ["N", 0.6667, 0.3333, 0.1873], ["N", 0.8333, 0.6667, 0.1873], ["N", 0.8333, 0.1667, 0.1873], ["Ga", 0.0, 0.5, 0.2308], ["Ga", 0.1667, 0.8333, 0.2308], ["Ga", 0.0, 0.0, 0.2308], ["Ga", 0.1667, 0.3333, 0.2308], ["Ga", 0.3333, 0.6667, 0.2308], ["Ga", 0.3333, 0.1667, 0.2308], ["Ga", 0.5, 0.5, 0.2308], ["Ga", 0.6667, 0.8333, 0.2308], ["Ga", 0.5, 0.0, 0.2308], ["Ga", 0.6667, 0.3333, 0.2308], ["Ga", 0.8333, 0.6667, 0.2308], ["Ga", 0.8333, 0.1667, 0.2308], ["N", 0.1667, 0.6667, 0.245], ["N", 0.3333, 1.0, 0.245], ["N", 0.1667, 0.1667, 0.245], ["N", 0.3333, 0.5, 0.245], ["N", 0.5, 0.8333, 0.245], ["N", 0.5, 0.3333, 0.245], ["N", 0.6667, 0.6667, 0.245], ["N", 0.8333, 1.0, 0.245], ["N", 0.6667, 0.1667, 0.245], ["N", 0.8333, 0.5, 0.245], ["N", 0.0, 0.8333, 0.245], ["N", 1.0, 0.3333, 0.245], ["H", 0.3333, 1.0, 0.2676], ["H", 0.1667, 0.1667, 0.2676], ["H", 0.3333, 0.5, 0.2676], ["H", 0.5, 0.8333, 0.2676], ["H", 0.6667, 0.6667, 0.2676], ["H", 0.6667, 0.1667, 0.2676], ["H", 0.8333, 0.5, 0.2676], ["H", 0.0, 0.8333, 0.2676], ["H", 1.0, 0.3333, 0.2676], ["O", 0.658, 0.9689, 0.896], ["O", 0.4837, 0.6542, 0.8365], ["Y", 0.1094, 0.3422, 0.8713], ["Sc", 0.8266, 0.4985, 0.6913], ["O", 0.867, 0.877, 0.8302], ["O", 0.9962, 0.7066, 0.8501], ["Y", 0.1497, 0.6359, 0.7587], ["Y", 0.0984, 0.2728, 0.7563], ["Sc", 0.66, 0.9818, 0.9396], ["Sc", 0.2632, 0.1965, 0.8164], ["Sc", 0.1616, 0.6404, 0.9387], ["O", 0.1323, 0.4502, 0.7828], ["Y", 0.9371, 0.3794, 0.8089], ["O", 0.9924, 0.1777, 0.7132], ["O", 0.305, 0.8156, 0.8845], ["O", 0.3292, 0.6526, 0.9589], ["O", 0.6648, 0.332, 0.9601], ["O", 0.5004, 0.6443, 0.9015], ["O", 0.171, 0.818, 0.9585], ["O", 0.8196, 0.3336, 0.8928], ["O", 0.0058, 0.6343, 0.9111], ["Sc", 0.1182, 0.6507, 0.8746], ["O", 0.5283, 0.5706, 0.7795], ["O", 0.1608, 0.972, 0.9068], ["Sc", 0.4964, 0.856, 0.6899], ["Sc", 0.8289, 0.0139, 0.6924], ["Sc", 0.6705, 0.6999, 0.8102], ["O", 0.643, 0.4909, 0.9], ["O", 0.4266, 0.2345, 0.8426], ["O", 0.8497, 0.8543, 0.7156], ["O", 0.0246, 0.0583, 0.7785], ["O", 0.3534, 0.1766, 0.6622], ["O", 0.1857, 0.3391, 0.9584], ["Sc", 0.9827, 0.8934, 0.7524], ["Y", 0.5317, 0.8319, 0.7586], ["Sc", 0.9813, 0.3314, 0.6894], ["O", 0.4926, 0.5205, 0.6654], ["O", 0.1484, 0.8241, 0.6637], ["O", 0.2686, 0.3715, 0.8398], ["Y", 0.3256, 0.5113, 0.6945], ["Y", 0.143, 0.1565, 0.9319], ["Sc", 0.0018, 0.8374, 0.6881], ["O", 0.6888, 0.5137, 0.7217], ["O", 0.4933, 0.9832, 0.9585], ["O", 0.2852, 0.3326, 0.7834], ["O", 0.8475, 0.7925, 0.9051], ["O", 0.0634, 0.4892, 0.848], ["O", 0.5341, 0.0369, 0.7686], ["Y", 0.4778, 0.4747, 0.8646], ["Y", 0.3384, 0.0301, 0.8677], ["O", 0.3277, 0.6848, 0.6654], ["O", 0.1613, 0.3385, 0.6655], ["Y", 0.9781, 0.946, 0.8729], ["O", 0.8619, 0.1981, 0.775], ["O", 0.4977, 0.9992, 0.6627], ["O", 0.6653, 0.3363, 0.7709], ["O", 0.0003, 0.0018, 0.6653], ["Y", 0.4586, 0.3542, 0.755], ["Y", 0.5072, 0.3252, 0.9299], ["O", 0.3257, 0.3426, 0.9056], ["Sc", 0.0099, 0.8146, 0.8137], ["O", 0.016, 0.1392, 0.8935], ["O", 0.8151, 0.1599, 0.9578], ["O", 0.5015, 0.6987, 0.7163], ["Y", 0.5517, 0.1816, 0.8089], ["Y", 0.7334, 0.1534, 0.8659], ["Sc", 0.3387, 0.5271, 0.801], ["O", 0.8073, 0.3247, 0.7126], ["O", 0.6711, 0.5548, 0.8381], ["O", 0.1263, 0.8468, 0.7746], ["O", 0.844, 0.1676, 0.6639], ["Y", 0.4879, 0.8022, 0.8705], ["Y", 0.3215, 0.994, 0.7494], ["Y", 0.6628, 0.6676, 0.695], ["O", 0.3301, 0.1521, 0.9585], ["O", 0.1853, 0.5232, 0.905], ["O", 0.9953, 0.6704, 0.7152], ["Sc", 0.3386, 0.5064, 0.9315], ["O", 0.3675, 0.1547, 0.7843], ["O", 0.8342, 0.6722, 0.6655], ["O", 0.1533, 0.001, 0.8379], ["O", 0.7427, 0.3201, 0.8349], ["O", 0.9124, 0.1819, 0.8376], ["O", 0.3445, 0.7031, 0.7819], ["O", 0.9532, 0.5518, 0.7822], ["O", 0.5208, 0.0196, 0.8454], ["Sc", 0.8638, 0.0363, 0.8042], ["O", 0.137, 0.5052, 0.7159], ["O", 0.6575, 0.0046, 0.7176], ["O", 0.9968, 0.5055, 0.6651], ["O", 0.0109, 0.9741, 0.959], ["O", 0.2904, 0.3404, 0.724], ["Sc", 0.9902, 0.8008, 0.9343], ["O", 0.0192, 0.5024, 0.9641], ["Y", 0.5372, 0.1895, 0.6841], ["Sc", 0.7947, 0.5419, 0.7617], ["Sc", 0.335, 0.9946, 0.9371], ["O", 0.4352, 0.1843, 0.7235], ["O", 0.1346, 0.9812, 0.7203], ["Sc", 0.673, 0.6712, 0.9286], ["Y", 0.7981, 0.5062, 0.8664], ["O", 0.6659, 0.8493, 0.6663], ["O", 0.8221, 0.664, 0.9583], ["O", 0.6835, 0.8822, 0.7924], ["O", 0.6839, 0.3717, 0.661], ["O", 0.5045, 0.5044, 0.9564], ["O", 0.6661, 0.8231, 0.9576], ["Sc", 0.7128, 0.1842, 0.7473], ["Sc", 0.1626, 0.6826, 0.6898], ["O", 0.4613, 0.1291, 0.9069], ["Y", 0.1963, 0.1685, 0.6919], ["Y", 0.8474, 0.3601, 0.9383], ["O", 0.3227, 0.8166, 0.7207], ["O", 0.8423, 0.7295, 0.7804]]}, "definitions": "The barrier for holes is the channel's valence edge less the insulator's, and that for electrons is the insulator's conduction edge less the channel's. By our own rule, the glass's valence edge passes over one filled level for every 20 anions, which in oxides usually puts it 0.2 to 0.7 eV under the highest, and with nitrogen can put it further. Its conduction edge passes over up to as many empty levels that are spread over fewer than ten atoms.", "run_times": ["r²SCAN and HSE06 on the channel's crystal (4 atoms): 11 s on 16 vCPUs (Intel Xeon).", "melt, quench and vibrations of the glass with PET-MAD, 6 runs (100 atoms): 1,968 to 2,043 s each on 4 vCPUs (AMD EPYC).", "r²SCAN relaxation of the glass in the DFT code, 6 runs (100 atoms): 74 to 296 s each on 16 vCPUs (AMD EPYC).", "levels of the glass in the DFT code, once with HSE06 and twice with dielectric-dependent PBE0, 6 runs (100 atoms): 212 to 437 s each on 16 vCPUs (AMD EPYC, Intel Xeon).", "melt and quench of the insulator on the channel with PET-MAD, 10 runs (282 atoms): 798 to 1,576 s each on 16 vCPUs (AMD EPYC, Intel Xeon).", "r²SCAN relaxation of the stack in the DFT code, 10 runs (372 atoms): 363 to 992 s each on 16 vCPUs (AMD EPYC, Intel Xeon)."]}